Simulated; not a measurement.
{"formula": "Fe3Si", "space_group": "Fm-3m", "property": "relaxed structure and formation energy", "method": {"name": "r²SCAN", "program": "dft", "known_error": "On magnetic metals in our tests, it missed measured formation enthalpies by 0.08 eV per atom and volumes by 2% on average. Its competing phases and elements may have used any of our builds. Put on one zero, their energies agreed within 0.13 meV per atom in nine of ten, but about one magnetic run in fifty ended in another state."}, "notes": ["The hull is built from a list of measured and predicted phases of these elements, in the same method. Most of those were relaxed by a learned potential and then loosely by DFT, which in a few left the potential's cell as it was.", "In our tests the cohesive energies of 22 transition metals missed by 0.4 eV per atom on average, and a compound carries its elements' errors in proportion.", "The states at the Fermi level are averaged over about 0.1 eV.", "A label such as Fe1 counts that element's sites, in the structure's order.", "The formation energy is relative to ferromagnetic bcc Fe and diamond Si.", "A real form can lie above another if it is made at high pressure or temperature. DFT can also misrank two forms, as r²SCAN puts rutile above anatase, and hcp Co above bcc.", "r²SCAN puts the magnetic metals Cr, Fe and Co too low in energy beside many of their compounds, so one that has been made can seem unstable, most of all where that element is among its competing phases. In our tests, the formation energies of CoSb, Co₂P, Zr₂Co, HfCo₂, FeGe, FeSi and Cr₃Si lay about 0.1 to 0.2 eV per atom above measured ones, but those of Pt's alloys with Cr or Fe (CrPt₃, FePt, FePt₃ and Fe₃Pt) lay about as far below.", "r²SCAN can give a metal moments that are too large, or that the real one lacks, and can choose the wrong order."], "values": {"formation_energy_eV_per_atom": -0.202, "energy_above_hull_meV_per_atom": 15, "cohesive_energy_eV_per_atom": 4.87, "band_gap_eV": 0.0, "states_at_fermi_level_per_eV_per_atom": 0.69, "unenhanced_sommerfeld_coefficient_mJ_per_K2_per_mol_of_atoms": 1.62, "density_g_per_cm3": 7.31, "volume_Å3_per_atom": 11.1, "magnetic_order": "ferromagnetic", "kind_of_order_is_decided_in_this_method": true, "net_moment_μB_per_formula_unit": 6.55, "dimensions_of_bonding": 3, "is_polar": false, "nearest_neighbours_Å": {"Fe–Fe": 2.43, "Fe–Si": 2.43}, "neighbours": {"Fe1": "8 Fe at 2.43 Å and 6 Si at 2.81 Å", "Fe2": "10 Fe (4 at 2.43 and 6 at 2.81 Å) and 4 Si at 2.43 Å", "Si": "14 Fe (8 at 2.43 and 6 at 2.81 Å)"}, "shortest_distances_of_other_pairs_Å": {"Si–Si": 3.97}, "lowest_mixture_of_other_formulas": [{"formula": "Fe5Si", "space_group": "P-3m1", "share_of_atoms": 0.6, "formation_energy_eV_per_atom": -0.156, "structure_is_from": "Alexandria"}, {"formula": "Fe5Si3", "space_group": "P6_3/mcm", "share_of_atoms": 0.4, "formation_energy_eV_per_atom": -0.239, "structure_is_from": "the Materials Project"}], "energy_above_that_mixture_meV_per_atom": -13}, "measured": ["Measured at an unlisted temperature: a = 5.662 Å (Buschow et al., Journal of Magnetism and Magnetic Materials, 1983; COD 9015475). The relaxed volume is 2.2% smaller.", "The measured enthalpy of formation is −0.267 eV per atom, at 298 K, by metal solution calorimetry, taken here to be of the form with space group Fm-3m (quoted by Kolel-Veetil and Keller, Materials, 2010).", "The measured magnetic order is ferromagnetic, at 300 K, by magnetometry, on a polycrystal (Wang et al., arXiv:2405.01800, 2024).", "The measured net moment is about 4.8 μB per formula unit (quoted by Ležaić et al., arXiv:1012.3463, 2010).", "The measured ordered moment of its Fe atoms is 2.2 μB, the larger of two, with eight Fe neighbours (quoted by Karel et al., Physical Review B, 2015).", "The measured Curie temperature is about 840 K (quoted by Wang et al., arXiv:2405.01800, 2024).", "The measured isotropic shear modulus is 88 GPa (quoted by Zhang et al., Crystals, 2020). In a magnet, the spins and their domains can soften a measured modulus.", "The measured isotropic Young's modulus is 228 GPa (quoted by Zhang et al., Crystals, 2020). In a magnet, the spins and their domains can soften a measured modulus.", "The measured linear thermal expansion is 12 × 10⁻⁶/K, extrapolated from a linear fit above 293 K, at 273 K, by dilatometry, on a polycrystal (Andreyeva and Gel'd, Izvestiya Vysshikh Uchebnykh Zavedeniy. Chernaya Metallurgiya, 1965).", "The measured hyperfine field of its Fe atoms is 33.6 T, the largest, at Fe with eight Fe neighbours, at 5.2 K, by Mössbauer spectroscopy, on a single crystal (Dubiel and Żukrowski, arXiv:1906.03946, 2019).", "A measured enthalpy of formation is usually for about 298 K, and from the elements in their standard states. It includes zero-point motion and the heat that the compound and its elements take up from 0 K, which a calculated formation energy leaves out.", "A real order can be non-collinear, or repeat over a longer distance than any of the few arrangements that are calculated.", "A measured moment includes the orbital part, which a calculation without spin–orbit coupling leaves out.", "An ordered moment that is measured by neutrons includes the orbital part, and in an antiferromagnet is lowered by zero-point fluctuations of the spins, while a calculated one is the spin within a sphere.", "Measured: band gap 0 eV (metallic, no gap).", "Measured: density 7.191 g/cm³ (single crystal, 293 K).", "Measured: density 7.15 g/cm³ (gupeiite).", "Measured: density 7.25 g/cm³ (D0_3, from lattice parameters).", "Measured: formation enthalpy -93.8 kJ/mol (298 K).", "Measured: formation enthalpy -93.72 kJ/mol.", "Measured: formation enthalpy -103.2 kJ/mol (298 K, calorimetry by Sommer).", "Measured: saturation moment per atom 1.27 μB (D0_3, 6.5 K, bulk, prepared at 800 C).", "Measured: saturation moment per atom 1.2 μB (DO3, extrapolated to 0 K).", "Measured: volume 11.24 Å³/atom (diffraction).", "Measured: volume 11.34 Å³/atom (diffraction)."], "structure": {"cell": {"a": 5.621}, "sites": [["Fe", "4a", 0, 0, 0], ["Fe", "8c", 0.25, 0.25, 0.25], ["Si", "4b", 0.5, 0.5, 0.5]], "relaxed_in": "r²SCAN", "before_relaxation": {"source": "a calculated one from the Open Quantum Materials Database", "space_group": "I4/mmm", "cell": {"a": 3.549, "c": 7.064}, "sites": [["Fe", "2a", 0, 0, 0], ["Fe", "4d", 0, 0.5, 0.25], ["Si", "2b", 0, 0, 0.5]]}}, "notes_on_the_results": {"notes": ["DFT reaches this structure both by itself and after a learned potential has taken the relaxation's first steps. No distortion of lower symmetry was looked for, except any that an order of spins or orbitals brings, so the crystal may be unstable against one.", "The crystal's relaxation began in space group I4/mmm with 4 atoms in the primitive cell, and ended within 0.03 Å of the higher symmetry of space group Fm-3m.", "The crystal lies 15 meV per atom above another structure of this formula, one from our own calculations in space group Pm-3n. That structure has a formation energy of −0.217 eV per atom and 11.7 Å³ per atom, and is listed with 8 atoms in its primitive cell. On its own mesh of k-points, that structure's gap is zero in r²SCAN.", "The relaxed crystal is itself among the listed phases, one from the Materials Project, and the Materials Project or the COD lists a sample in its space group."]}, "run_times": {"relaxation_and_ground_state": ["The learned potential PET-OMat, first guess at the structure, which DFT may not use (4 atoms): 7 s on 4 vCPUs (Intel Xeon).", "r²SCAN single point, 34 runs: from 5 s (4 atoms, 9×9×9 k-mesh, light settings) to 45 s (4 atoms, 800 k-points, spin-polarised, light settings) on 4 vCPUs (Intel Xeon), summing to 7.3 min.", "r²SCAN single point, 12 runs (spin-polarised): from 4 s (8 atoms, 432 k-points, light settings) to 15 s (8 atoms, 500 k-points, light settings) on 16 vCPUs, summing to 2.0 min.", "r²SCAN relaxation, 5 runs (4 atoms, spin-polarised): from 10 s (7×7×7 k-mesh, 5 steps) to 36 s (800 k-points, 7 steps) on 4 vCPUs (Intel Xeon), summing to 1.8 min.", "r²SCAN relaxation, 11 runs (spin-polarised): from 11 s (8 atoms, 400 k-points, 8 steps) to 42 s (16 atoms, 224 k-points, 11 steps) on 16 vCPUs, summing to 4.3 min.", "r²SCAN single point, 2 runs (spin-polarised, light settings): 16 s (4 atoms, 576 k-points) and 49 s (8 atoms, 288 k-points) on 4 vCPUs (Intel Xeon).", "r²SCAN single point with band energies (4 atoms, 17×17×17 k-mesh, bands at 424 k-points, spin-polarised): 12 s on 16 vCPUs (Intel Xeon).", "Together these used 2.4 vCPU-hours."]}}